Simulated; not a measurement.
{"formula": "Sr2Nb2O7", "space_group": "Cmc2_1", "property": "the electronic and static permittivities, Born charges and optical vibrations at Γ", "method": {"name": "the dielectric response, starting from the crystal as relaxed in HSE06+D3", "program": "our DFT code", "run_in": "HSE06+D3", "by_quantity": ["birefringence: HSE06+D3, of the electrons alone, at long wavelengths; in size", "refractive index: HSE06+D3, of the electrons alone, at long wavelengths"], "in_general": "Perturbation theory gives the electronic permittivity and, except in most magnets, the Born charges. Where it can't take the ground state's functional, another stands in. Harmonic vibrations give the ions' part. Against measurements, r²SCAN's electronic permittivity was typically 5% off (HSE06's 2%), at worst 31% high or 66% low, and the top frequency 3%. Across 120 crystals, r²SCAN's static permittivity was typically 4% off below 20, and 21% above. Our DFT code gives the electrons' response and force constants. A repeat uses VASP. Our own scripts take slopes where runs give only forces or Berry phases, impose symmetry and sum rules, find the modes, and apply Gonze and Lee's formulas.", "caveats": ["Our DFT code calculated the response to a field and the vibrations at Γ by perturbation theory in HSE06+D3, for the relaxed crystal. The force constants come from a coarser k-mesh than usual, and are corrected by the change that r²SCAN shows between the two. The field's k-mesh was a little too coarse. So the response is corrected by two thirds of the change that r²SCAN shows from that mesh to a converged one, since HSE06's electronic permittivity changed by about that share in our tests.", "Those differ slightly, which adds to the error of any difference between the runs, and can by itself fail a check."]}, "values": {"electronic_permittivity": 4.12, "static_permittivity": 41.8, "refractive_index": 2.03, "birefringence": 0.1, "lowest_optical_vibration_at_Γ_in_cm⁻¹": 49, "highest_vibration_at_Γ_without_the_longitudinal_shift_in_cm⁻¹": 897, "highest_vibration_at_Γ_with_the_longitudinal_shift_in_cm⁻¹": 905}, "structure": {"cell": {"a": 3.929, "b": 26.5, "c": 5.663}, "sites": [["Sr", "4a", 0, 0.0517, 0], ["Sr", "4a", 0, 0.2068, 0.4329], ["Nb", "4a", 0, 0.3379, 0.4672], ["Nb", "4a", 0, 0.442, 0.9974], ["O", "4a", 0, 0.0487, 0.5212], ["O", "4a", 0, 0.1509, 0.0017], ["O", "4a", 0, 0.2848, 0.6787], ["O", "4a", 0, 0.3002, 0.2025], ["O", "4a", 0, 0.389, 0.7936], ["O", "4a", 0, 0.4074, 0.301], ["O", "4a", 0, 0.4923, 0.7453]], "relaxed_in": "HSE06+D3", "starting_structure": "a measured one from the Crystallography Open Database"}, "notes_on_the_results": {"notes": ["Our DFT code calculated the response to a field and the vibrations at Γ by perturbation theory in HSE06+D3, for the relaxed crystal. The force constants come from a coarser k-mesh than usual, and are corrected by the change that r²SCAN shows between the two. The field's k-mesh was a little too coarse. So the response is corrected by two thirds of the change that r²SCAN shows from that mesh to a converged one, since HSE06's electronic permittivity changed by about that share in our tests. Uncorrected, its mean is 4.10.", "Electronic permittivity ε∞, with the ions held: 4.30 along a, 3.89 along b and 4.18 along c, with a mean of 4.12. Well below the gap and above the vibrations, the mean gives a refractive index of 2.030, and the birefringence is 0.100.", "Born charges in e, as means over directions, with their range over an element's sites: Sr +2.46 to +2.75, Nb +6.51 to +6.81, O −2.93 to −2.23.", "Static permittivity, with the ions free and the cell held: 56.8 along a, 32.8 along b and 35.8 along c, with a mean of 41.8. Of the 37.7 that the ions add to the mean, 11.3 comes from the vibration at 182 cm⁻¹ (kinetic energy 74% O and 20% Nb), 4.75 from that at 49 cm⁻¹ (44% Sr, 34% Nb and 22% O) and 4.19 from that at 114 cm⁻¹ (47% Nb and 46% Sr). The polar vibrations' mean frequency, weighted by what each adds and taken over inverse squares, is 95 cm⁻¹.", "Optical vibrations at Γ, without the longitudinal shift, run from 49 to 897 cm⁻¹, and number 63. The lowest one's kinetic energy is 44% Sr, 34% Nb and 22% O, and the highest one's 93% O. With the field that a long polar wave brings, the highest frequency in any direction is 905 cm⁻¹, and that vibration's kinetic energy is 86% O and 13% Nb."]}, "run_times": {"this_calculation": ["Our DFT code, HSE06+D3 DFPT Γ-point phonons with their ground state (22 atoms, 15 k-points): 6.8 min on 16 vCPUs (AMD EPYC).", "Our DFT code, r²SCAN DFPT Γ-point phonons with their ground state, 2 runs (22 atoms): 31 s (15 k-points) and 61 s (40 k-points) on 16 vCPUs (AMD EPYC).", "Our DFT code, HSE06 single point (22 atoms, 15 k-points): 17 s on 16 vCPUs (AMD EPYC).", "Our DFT code, HSE06 DFPT permittivity and Born charges with their ground state (22 atoms, 15 k-points): 5.8 min on 16 vCPUs (AMD EPYC).", "Our DFT code, r²SCAN DFPT permittivity and Born charges with their ground state (22 atoms, 15 k-points): 35 s on 16 vCPUs (AMD EPYC).", "Our DFT code, r²SCAN DFPT permittivity and Born charges with their ground state (22 atoms, 40 k-points, further k-points of its own for the field's response): 20 s on 16 vCPUs (AMD EPYC).", "Together these used 4.1 vCPU-hours."]}}